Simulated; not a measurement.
{"formula": "La3Mg4", "space_group": "I4/mmm", "property": "orbital make-up of the electronic states", "method": {"name": "r²SCAN, with Löwdin's projections of the states", "program": "our DFT code", "known_error": "In our tests on 61 crystals, our DFT code and VASP agreed within 0.05 eV on a centre and 1 point on a share nine times in ten, but another choice of orbitals often changes a share by 10 to 60% of itself, and typically moves a centre by 0.1 eV, or by 0.3 for an early metal's d and 0.7 for a metal's p."}, "notes": ["Our DFT code projects the states on free atoms' orbitals, made orthogonal by Löwdin's method, and our own script averages over energy, so counts and shares are approximate.", "A shell's centre is the mean energy of the middle 80% of its filled states, over all its element's atoms, and its marks are the means around their 10% and 90% points. Its count includes its share of the bonds, so a formally empty shell has one too.", "Energies are from the Fermi level, and states are counted down to −12 eV, or −17 for La 5d. A shell may have gaps between its marks, so its centre is a mean and needn't be a level. Weight in a distant band can pull a mark far out, and the centre too.", "Densities of states are of both spins, and are converged to about 5%, except beside narrow peaks and in dips. Those at the Fermi level are averaged over about 0.1 eV, so beside a steep edge they take in its tail.", "The rest of the states lies in shells that aren't named, such as most elements' outer s, or in no orbital, as between the atoms. Most metals' empty p shells aren't projected on, so their neighbours' counts and shares take in part of that weight.", "The d shell of La is wide enough to take in part of the neighbours' states, so its weight in the filled states and at the Fermi level can be too high.", "The f shell of La is empty in the free atom, so its count is mixed in from other states, and its weight in the filled states and at the Fermi level depends much on the projection."], "values": {"filled_shells": {"La 5d": {"electrons_per_atom": 2.7, "centre_eV": -0.98, "lower_mark_eV": -2.4, "upper_mark_eV": -0.2}, "La 4f": {"electrons_per_atom": 0.1, "centre_eV": -0.57, "lower_mark_eV": -1.7, "upper_mark_eV": -0.1}}, "states_at_the_fermi_level_per_eV_per_atom": 0.94, "mean_states_per_eV_per_atom_in_ranges_from_the_fermi_level": {"−1.5 to 0 eV": 0.86, "−0.3 to 0 eV": 1.0, "0 to 0.3 eV": 0.92, "0 to 1.5 eV": 0.94}, "shares_at_the_fermi_level_percent": {"La 5d": 66, "La 4f": 6, "the rest": 27}, "states_at_the_fermi_level_per_eV_per_atom_of_its_element": {"La 5d": 1.46, "La 4f": 0.14}}, "structure": {"cell": {"a": 3.507, "c": 33.474}, "sites": [["La", "2a", 0, 0, 0], ["La", "4e", 0, 0, 0.2945], ["Mg", "4e", 0, 0, 0.1305], ["Mg", "4e", 0, 0, 0.4257]], "relaxed_in": "r²SCAN", "starting_structure": "a calculated one from the Alexandria database"}, "ground_state": {"method": "r²SCAN", "program": "our DFT code", "energy_above_hull_meV_per_atom": 82, "magnetic_order": "none"}, "notes_on_the_results": {"notes": ["Within 1.5 eV of the Fermi level the density of states, per eV and atom and averaged over about 0.1 eV, is highest (1.29) at +0.85 eV. Within 1.5 eV of the Fermi level it is lowest (0.45) at −1.40 eV."]}, "run_times": {"this_property": ["Our DFT code, r²SCAN single point with density of states (7 atoms, 10×10×10 k-mesh, 19×19×19 k-mesh for the density of states): 37 s on 16 vCPUs (AMD EPYC)."]}}